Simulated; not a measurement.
{"formula": "C6H24Ba2N2NiO24", "space_group": "P-1", "property": "relaxed structure and formation energy", "method": {"name": "r²SCAN+U+rVV10 (U = 2.4 eV on Ni)", "program": "dft", "known_error": "On molecular and organic crystals with hydrogen in our tests, none with a Hubbard U, it put 14 formation energies 0.1 eV per atom below their measured enthalpies, and made volumes 5% too small, on average. Its competing phases and elements may have used any of our builds. Put on one zero, their energies agreed within 0.13 meV per atom in nine of ten, but about one magnetic run in fifty ended in another state."}, "notes": ["The hull is built from a list of measured and predicted phases of these elements, in the same method. Most of those were relaxed by a learned potential and then loosely by DFT, which in a few left the potential's cell as it was.", "The energies of the metals with a U, and of O₂, F₂ and Cl₂, each have a shift that is fitted to measured formation enthalpies.", "The formation energy leaves out zero-point energy, which matters with so much hydrogen.", "An organic compound can lie far above the hull and still keep, since its bonds change only over high barriers.", "The groups are judged by their atoms' distances, and leave out bonds to metals.", "A label such as C1 counts that element's sites, in the structure's order.", "Our list of phases has no other structure of this formula, so none was compared.", "In our tests on oxides of divalent Mn or Ni, the gap in r²SCAN with a U was mostly too narrow, by up to 1.8 eV.", "r²SCAN+U+rVV10 can choose the wrong magnetic order, or give one to a crystal that really has none."], "caution": "Some of these results are doubtful; see the notes after them.", "structure": {"cell": {"a": 7.049, "b": 9.104, "c": 9.738, "alpha": 111.32, "beta": 103.71, "gamma": 96.35}, "sites": [["Ba", "2i", 0.2818, 0.1768, 0.525], ["Ni", "1a", 0, 0, 0], ["C", "2i", 0.299, 0.9072, 0.2013], ["C", "2i", 0.3153, 0.8242, 0.9201], ["C", "2i", 0.3151, 0.7792, 0.0547], ["O", "2i", 0.0643, 0.5537, 0.1637], ["O", "2i", 0.0909, 0.4321, 0.6653], ["O", "2i", 0.1111, 0.2642, 0.7762], ["O", "2i", 0.1424, 0.9138, 0.5934], ["O", "2i", 0.1734, 0.2229, 0.0475], ["O", "2i", 0.1784, 0.376, 0.3671], ["O", "2i", 0.1854, 0.0052, 0.1943], ["O", "2i", 0.1897, 0.9006, 0.8797], ["O", "2i", 0.3882, 0.6984, 0.5439], ["O", "2i", 0.3957, 0.9089, 0.3276], ["O", "2i", 0.44, 0.7769, 0.8484], ["O", "2i", 0.484, 0.5465, 0.2291], ["N", "2i", 0.0439, 0.382, 0.7602], ["H", "2i", 0.0632, 0.4267, 0.3599], ["H", "2i", 0.1419, 0.2485, 0.956], ["H", "2i", 0.1628, 0.923, 0.6998], ["H", "2i", 0.1787, 0.3279, 0.26], ["H", "2i", 0.2166, 0.831, 0.553], ["H", "2i", 0.1819, 0.6821, 0.0148], ["H", "2i", 0.3139, 0.2113, 0.0671], ["H", "2i", 0.3396, 0.5271, 0.2038], ["H", "2i", 0.3337, 0.5823, 0.4852], ["H", "2i", 0.4059, 0.721, 0.6534], ["H", "2i", 0.4438, 0.7282, 0.0834], ["H", "2i", 0.4818, 0.5587, 0.8001]], "relaxed_in": "r²SCAN+U+rVV10 (U = 2.4 eV on Ni)", "before_relaxation": {"source": "a measured one from the Crystallography Open Database", "space_group": "P-1", "cell": {"a": 7.119, "b": 9.331, "c": 9.887, "alpha": 110.43, "beta": 104.24, "gamma": 95.62}, "sites": [["Ba", "2i", 0.2853, 0.1761, 0.5234], ["Ni", "1a", 0, 0, 0], ["C", "2i", 0.3017, 0.9126, 0.2059], ["C", "2i", 0.3155, 0.8288, 0.9267], ["C", "2i", 0.3247, 0.7905, 0.0647], ["O", "2i", 0.0456, 0.5588, 0.1627], ["O", "2i", 0.087, 0.4205, 0.659], ["O", "2i", 0.1293, 0.2661, 0.7774], ["O", "2i", 0.1389, 0.9214, 0.5979], ["O", "2i", 0.1709, 0.2176, 0.0467], ["O", "2i", 0.1719, 0.3714, 0.3683], ["O", "2i", 0.1818, 0.0039, 0.1943], ["O", "2i", 0.1895, 0.9024, 0.8861], ["O", "2i", 0.393, 0.7046, 0.5541], ["O", "2i", 0.3979, 0.9166, 0.3306], ["O", "2i", 0.435, 0.7788, 0.855], ["O", "2i", 0.4759, 0.5499, 0.2424], ["N", "2i", 0.0549, 0.3771, 0.7588], ["H", "2i", 0.088, 0.4305, 0.3696], ["H", "2i", 0.1286, 0.2489, 0.9752], ["H", "2i", 0.1341, 0.9389, 0.6872], ["H", "2i", 0.1856, 0.3322, 0.2809], ["H", "2i", 0.1918, 0.8462, 0.5582], ["H", "2i", 0.2227, 0.6987, 0.0338], ["H", "2i", 0.2914, 0.208, 0.0645], ["H", "2i", 0.3574, 0.5551, 0.202], ["H", "2i", 0.3722, 0.6058, 0.5103], ["H", "2i", 0.391, 0.7236, 0.6444], ["H", "2i", 0.4509, 0.7611, 0.0937], ["H", "2i", 0.4935, 0.5388, 0.7906]]}}, "values": {"formation_energy_eV_per_atom": -1.166, "energy_above_hull_meV_per_atom": 180, "band_gap_eV": 3.57, "gap_is_direct": true, "least_direct_gap_eV": 3.57, "density_g_per_cm3": 2.53, "volume_Å3_per_atom": 9.36, "magnetic_order": "ferromagnetic", "kind_of_order_is_decided_in_this_method": false, "net_moment_μB_per_formula_unit": 2.0, "covalent_groups_of_non_metals_per_formula_unit": {"C3H2O4": 2, "NO3": 2, "H2O": 10}, "dimensions_of_bonding": 2, "is_polar": false, "nearest_neighbours_Å": {"O–H": 0.97, "C–H": 1.09, "O–N": 1.24, "C–O": 1.25, "Ni–O": 2.01, "Ba–O": 2.74}, "neighbours": {"Ba": "10 O at 2.74 to 2.89 Å", "Ni": "6 O (2 at 2.01, 2 at 2.05 and 2 at 2.08 Å) [NiO₆ octahedron, angles 86 to 94°]", "C1 and C2": "2 O at 1.25 to 1.27 Å (122 to 123° apart) and 1 C at 1.51 to 1.52 Å", "C3": "2 H at 1.09 and 1.10 Å (106° apart) and 2 C at 1.51 and 1.52 Å (C–C–C 118°)", "O1": "1 N at 1.24 Å", "O2 and O3": "1 N at 1.26 Å and 1 Ba at 2.87 to 2.89 Å", "O4": "2 H at 0.98 Å (102° apart) and 2 Ba at 2.84 Å (Ba–O–Ba 109°)", "O5": "2 H at 0.98 and 0.99 Å (106° apart) and 1 Ni at 2.08 Å", "O6, O9 and O12": "2 H at 0.97 to 0.98 Å (103 to 107° apart) and 1 Ba at 2.76 to 2.82 Å", "O7": "1 C at 1.27 Å, 1 Ni at 2.01 Å (C–O–Ni 126°) and 1 Ba at 2.89 Å", "O8": "1 C at 1.26 Å and 1 Ni at 2.05 Å (C–O–Ni 125°)", "O10": "1 C at 1.25 Å and 2 Ba at 2.74 and 2.84 Å", "O11": "1 C at 1.27 Å", "N": "3 O (1 at 1.24 and 2 at 1.26 Å)", "H1, H2, H3, H4, H5, H8, H9 and H12": "1 O at 0.97 to 0.98 Å, facing 1 O at 1.77 to 1.95 Å (O–H···O 160 to 177°)", "H6 and H11": "1 C at 1.09 to 1.10 Å", "H7 and H10": "1 O at 0.98 to 0.99 Å, facing 1 O at 1.71 to 1.73 Å (O–H···O 164 to 175°)"}, "lowest_mixture_of_other_formulas": [{"formula": "H2O", "space_group": "R-3", "share_of_atoms": 0.356, "formation_energy_eV_per_atom": -1.085, "structure_is_from": "the Materials Project"}, {"formula": "NH4HCO3", "space_group": "Pccn", "share_of_atoms": 0.339, "formation_energy_eV_per_atom": -0.981, "structure_is_from": "the Materials Project"}, {"formula": "BaCO3", "space_group": "Pnma", "share_of_atoms": 0.17, "formation_energy_eV_per_atom": -2.526, "structure_is_from": "the Materials Project"}, {"formula": "NiCO3", "space_group": "R-3c", "share_of_atoms": 0.085, "formation_energy_eV_per_atom": -1.495, "structure_is_from": "the Materials Project"}, {"formula": "CO2", "space_group": "Pa-3", "share_of_atoms": 0.051, "formation_energy_eV_per_atom": -1.419, "structure_is_from": "the Materials Project"}], "energy_above_that_mixture_meV_per_atom": 180}, "measured": ["Measured at 294 K: a = 7.119 Å, b = 9.331 Å, c = 9.887 Å, α = 110.43°, β = 104.24° and γ = 95.62° (Guo and Cao, Acta Crystallographica C, 2006; COD 2015529). The relaxed volume is 5.5% smaller. In the measured cell, the relaxed fractional coordinates put every atom but H within 0.16 Å of its measured place, and every H within 0.32 Å. A measured place of H is often rough, above all where it was found with X-rays, which hardly see H and put it too near the atom that it is bonded to.", "Measured: volume 9.90 Å³/atom (294 K, diffraction)."], "notes_on_the_results": {"notes": ["DFT reaches this structure both by itself and after a learned potential has taken the relaxation's first steps. No distortion of lower symmetry was looked for, except any that an order of spins or orbitals brings, so the crystal may be unstable against one.", "Another state ties with parallel spins, which are shown by convention.", "Its volume ends 6% smaller than in the measured structure from which it began. The calculation leaves out thermal and zero-point expansion.", "Through its 10 O, Ba shares edges with 2 Ba and 1 N, and a corner with 1 Ni. Through its 6 O, Ni shares corners with 2 Ba. Through its 3 O, N shares an edge with 1 Ba. That count leaves out C.", "The strongest bonds, judged by their lengths, form layers, and the shortest contact between those is O–H at 1.82 Å. Between atoms other than H it is O–O at 2.76 Å.", "The formation energy is relative to bcc Ba, Ni's fitted energy, graphite, O₂'s fitted energy, N₂ molecules and H₂ molecules.", "The relaxed crystal is itself among the listed phases, and the Materials Project or the COD lists a sample in its space group.", "The magnetic order is undecided, since the lowest states are too close to rank with confidence. The spins lie 7.0 Å or more apart and hardly couple, so they would be paramagnetic at all but the lowest temperatures.", "Occupations of the d shells' natural orbitals, out of 1 for each spin, with U = 2.4 eV on Ni: Ni, majority 1.00 × 5 and minority 1.00 × 3, 0.14, 0.12.", "The band gap is direct, at the zone-boundary point k = (0.5, −0.5, 0). Both edges of the gap belong to the majority spin. Here k is in the reciprocal axes of the conventional cell."]}, "run_times": {"relaxation_and_ground_state": ["The learned potential PET-OMat, first guess at the structure, which DFT may not use (59 atoms): 25 s on 4 vCPUs (AMD EPYC).", "r²SCAN+U+rVV10 single point, 15 runs: from 5 s (59 atoms, 12 k-points, light settings) to 21 s (59 atoms, 24 k-points, spin-polarised) on 16 vCPUs, summing to 3.3 min.", "r²SCAN+U+rVV10 relaxation, 5 runs (spin-polarised): from 27 s (59 atoms, 12 k-points, 8 steps) to 2.1 min (118 atoms, 48 k-points, 2 steps) on 16 vCPUs (AMD EPYC), summing to 5.3 min.", "r²SCAN+U+rVV10 single point with band energies, 2 runs (59 atoms, 96 k-points, spin-polarised): 64 s (bands at 77 k-points) and 67 s (bands at 24 k-points) on 16 vCPUs (AMD EPYC).", "Together these used 2.9 vCPU-hours."]}}